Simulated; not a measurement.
{"formula": "Zr3C2P", "space_group": "P6_3/mmc", "property": "electric field gradients and quadrupole couplings", "method": {"name": "r²SCAN", "program": "dft", "known_error": "In our tests on 74 crystals, 83 quadrupole couplings of various elements lay typically 10% from the measured ones, and within 25% four times in five, though small ones can be far off."}, "notes": ["The gradients are for atoms at rest. Vzz is the tensor's principal value of largest size. A coupling is the size of eQVzz/h, for the isotope's tabulated quadrupole moment Q (Stone, IAEA, INDC(NDS)-0833, 2021). A site's number counts its element's sites in the structure's order."], "caution": "Some of these results are doubtful; see the notes after them.", "values": {"sites": {"Zr1": {"Vzz_1e21_V_per_m2": -0.37, "asymmetry": 0.0, "Vzz_axis": "along c", "isotope": "91Zr", "quadrupole_coupling_size_MHz": 1.56, "highest_NQR_line_MHz": 0.467}, "Zr2": {"Vzz_1e21_V_per_m2": -0.48, "asymmetry": 0.0, "Vzz_axis": "along c", "isotope": "91Zr", "quadrupole_coupling_size_MHz": 2.02, "highest_NQR_line_MHz": 0.607}, "C": {"Vzz_1e21_V_per_m2": 0.34, "asymmetry": 0.0}, "P": {"Vzz_1e21_V_per_m2": -1.17, "asymmetry": 0.0}}}, "structure": {"cell": {"a": 3.425, "c": 17.578}, "sites": [["Zr", "2a", 0, 0, 0], ["Zr", "4f", "1/3", "2/3", 0.1479], ["C", "4f", "1/3", "2/3", 0.5786], ["P", "2b", 0, 0, 0.25]], "relaxed_in": "r²SCAN", "starting_structure": "a calculated one from the Open Quantum Materials Database"}, "ground_state": {"method": "r²SCAN", "program": "dft", "energy_above_hull_meV_per_atom": 10, "magnetic_order": "none"}, "notes_on_the_results": {"notes": ["At C and P, a coarser mesh of k-points may change the gradient by up to a quarter, or by 0.04 × 10²¹ V/m² where it is small."]}, "run_times": {"this_property": ["r²SCAN single point with electric field gradients (12 atoms, 1,444 k-points): 7 s on 16 vCPUs (AMD EPYC).", "r²SCAN single point with electric field gradients (12 atoms, 675 k-points): 14 s on 4 vCPUs (AMD EPYC).", "Together these used 2.8 vCPU-minutes."]}}